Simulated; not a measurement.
{"formula": "Y5Ga3", "space_group": "P4/ncc", "property": "Bader charges", "method": {"name": "r²SCAN, with Bader's analysis of the density", "program": "our DFT code", "known_error": "In our tests on over 100 crystals, our DFT code's and VASP's mean charges of an element differed by 0.01 e in the median, and by about 0.3 e at most, in perchlorates, where our DFT code's match a calculation with all the electrons."}, "notes": ["Sites are numbered by element in the order of the structure's list, and are given only where an element's atoms differ by 0.05 e or more.", "A Bader charge is not an oxidation state: in a salt it's usually smaller, and in an alloy it also counts how the atoms share the space.", "Our own script averages the atoms' charges, and gives any maximum of the density on a bond between two like atoms of a non-metal or metalloid to those atoms.", "Electrons between the atoms, as in an electride, count as an atom's unless the density has a maximum there."], "caution": "The crystal's structure or ground state is in some doubt; see the notes after the results.", "structure": {"origin_choice": 2, "cell": {"a": 7.644, "c": 14.175}, "sites": [["Y", "4c", 0.25, 0.25, 0.2363], ["Y", "16g", 0.0878, 0.5726, 0.3961], ["Ga", "4c", 0.25, 0.25, 0.0044], ["Ga", "8f", 0.1282, 0.8718, 0.25]], "relaxed_in": "r²SCAN", "starting_structure": "a measured one from the Crystallography Open Database"}, "values": {"mean_charges_e": {"Y": 1.37, "Ga": -2.25}, "charges_of_unlike_sites_e": {"Y1": 1.44, "Y2": 1.35, "Ga1": -2.61, "Ga2": -2.07}, "mean_basin_volumes_Å3": {"Y": 20.0, "Ga": 35.4}, "electrons_outside_the_atoms_per_formula_unit": 0.07}, "ground_state": {"method": "r²SCAN", "program": "our DFT code", "energy_above_hull_meV_per_atom": 10, "magnetic_order": "ferromagnetic", "kind_of_order_is_decided_in_this_method": false}, "notes_on_the_results": {"notes": ["The density has maxima away from the nuclei, whose 0.07 electrons per formula unit belong to no atom.", "The remaining notes are on the crystal's structure and ground state.", "The magnetic order is undecided, since the lowest states are too close to rank with confidence. DFT often gives a metal weak moments that the real one lacks, so this one's may not be real."]}, "run_times": {"this_property": ["Our DFT code, r²SCAN single point with Bader charges, 2 runs (32 atoms, 128 k-points, spin-polarised): 3.6 to 4.0 min each on 16 vCPUs (AMD EPYC)."]}}